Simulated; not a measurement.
{"formula": "Ba2SiPo2S2", "space_group": "P2_1/m", "property": "refractive index and optical absorption", "method": {"name": "r²SCAN with spin–orbit coupling, by independent particles, with the shift that would give HSE06's gap without the coupling, and without excitons, local fields or phonons", "program": "dft", "known_error": "In our tests it missed 15 measured gaps of compounds of Tl, Pb or Bi by 0.4 eV on average, mostly too low, and eight refractive indices were 4% too high."}, "notes": ["Each transition is smeared by 0.1 eV, which limits how well an onset is placed.", "The remaining notes are on the crystal's structure and ground state.", "Nearly all the compounds of Po from which the hull is built are copies of like elements' compounds, so a missing competing phase is likelier than usual.", "Without spin–orbit coupling, the gap in r²SCAN+rVV10 of a compound of Pb, Bi or Po can be far wider than the real one, as it is in PbTe and Bi₂Te₃.", "With spin–orbit coupling a gap in r²SCAN+rVV10 is usually too narrow, so it needn't be nearer the real one than the gap without."], "caution": "Some of these results are doubtful; see the notes after them.", "structure": {"cell": {"a": 7.353, "b": 7.08, "c": 9.154, "beta": 108.11}, "sites": [["Ba", "2e", 0.2016, 0.25, 0.0517], ["Ba", "2e", 0.2104, 0.25, 0.5509], ["Si", "2e", 0.7923, 0.25, 0.6974], ["Po", "2e", 0.6202, 0.25, 0.402], ["Po", "2e", 0.6169, 0.25, 0.9064], ["S", "4f", 0.0205, 0.5115, 0.2544]], "relaxed_in": "r²SCAN+rVV10", "starting_structure": "a guess, made by putting other elements into another crystal's structure, with its cell estimated from like compounds, by learned potentials and a fit to DFT's volumes"}, "values": {"refractive_index_at_long_wavelengths": 2.62, "electronic_permittivity": 6.87, "refractive_index_at_589_nm": 3.05, "refractive_index_at_589_nm_by_polarisation": {"along b": 2.77, "nearly perpendicular to the bc plane": 2.85, "at 3° from c": 3.5}, "birefringence_at_long_wavelengths": 0.329, "birefringence_at_589_nm": 0.724, "abbe_number": null, "onset_of_direct_absorption_at_1_per_μm_eV": 1.56, "onset_above_band_gap_eV": 0.42, "onset_of_direct_absorption_at_10_per_μm_eV": 2.23, "direct_absorption_at_589_nm_per_μm": 5.5, "efficiency_of_an_ideal_solar_cell_0.5_μm_thick_by_direct_absorption_percent": 21.0}, "ground_state": {"method": "r²SCAN+rVV10", "program": "dft", "energy_above_hull_meV_per_atom": 0, "magnetic_order": "none"}, "notes_on_the_results": {"notes": ["Every transition is moved up by 0.33 eV, which without the coupling would make the least direct gap 1.74 eV, as in HSE06. The coupling narrows r²SCAN's least direct gap by 0.39 eV, to 1.01 eV, which the shift makes 1.35 eV. It narrows r²SCAN's band gap by 0.39 eV, and the same change turns the 1.53 eV in HSE06 into 1.14 eV.", "The absorption at 589 nm is rough: near that height above the edge, a sum on this k-mesh without the coupling is up to 80% off the converged absorption. The absorption that is given below without the coupling is the converged one.", "Some polarisation reaches 1 per μm at 1.47 eV, and at 1.97 eV all of them do, a spread of 0.50 eV. The first polarisation lies along c and the last along b, 90° apart. In between, the strongest absorption falls back to 1.8 per μm, at 1.80 eV.", "Up to 8 eV, the mean ε₂, smoothed by 0.1 eV, has a peak of 7.5 at 5.0 eV.", "Light of 589 nm lies above the direct gap, so the index there is the real part of a complex one, which we haven't tested and which can change fast with the wavelength. The mean index doesn't rise from 656 nm to 486, where it is 3.02 and 2.87, so it has no Abbe number.", "Sunlight (AM1.5G) offers 42.9 mA/cm² above the band gap of 1.14 eV, of which a film 500 nm thick on a mirror, with no reflection at its front, absorbs 27.4 by direct transitions. With only the radiative loss of a perfect absorber with that gap, a film's efficiency would be 21.0%.", "Without the coupling, by the same functional and shift, absorption would reach 1 per μm at 2.27 eV, which is 0.74 eV above its band gap of 1.53 eV; at 589 nm the absorption would be 0.32 per μm and the index 2.86; a film's efficiency would be 13.1%."]}, "run_times": {"this_property": ["r²SCAN single point (14 atoms, 24 k-points): 12 s on 4 vCPUs (Intel Xeon).", "r²SCAN single point (14 atoms, 90 k-points): 8 s on 16 vCPUs (AMD EPYC).", "r²SCAN single point with band energies (14 atoms, 24 k-points, bands at 76 k-points): 10 s on 16 vCPUs (AMD EPYC).", "r²SCAN single point with band energies (14 atoms, 24 k-points, bands at 20 k-points): 47 s on 4 vCPUs (Intel Xeon).", "HSE06 single point with band energies (14 atoms, 36 k-points, bands at 5 k-points): 35 s on 32 vCPUs (Intel Xeon).", "r²SCAN+SOC single point with band energies (14 atoms, 24 k-points, with a search for the band edges over many further k-points): 6.8 min on 16 vCPUs (AMD EPYC).", "r²SCAN+SOC single point with independent-particle optics (14 atoms, 80 k-points, 640-point k-mesh for the optics, 198 empty bands): 58 min on 32 vCPUs (Intel Xeon).", "r²SCAN single point with independent-particle optics (14 atoms, 80 k-points, 640-point k-mesh for the optics, 99 empty bands): 1.9 min on 16 vCPUs (AMD EPYC).", "r²SCAN single point with independent-particle optics (14 atoms, 36 k-points, 99 empty bands, k·p interpolation between the k-points): 21 min on 4 vCPUs (Intel Xeon).", "Together these used 35 vCPU-hours."]}}